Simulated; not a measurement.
{"subject": "A step of wet etching: the Si–F bond of Si(OSiH₃)₃–F, attacked in water by water, helped by H₃PO₄, with 3 further water molecules", "context": "The cluster is a free molecule that stands for one site of fluorinated SiO₂, with no lattice to hold it. The etchant is met in hot phosphoric acid. Clusters and etchants are crossed systematically, so this needn't be a workable etch, and one step's rate isn't a film's etch rate.", "cluster_smiles": "[SiH3]O[Si:1](O[SiH3])(O[SiH3])[F:2]", "etchant_smiles": "[OH2:3].OP(O)(O)=O", "numbered_atoms": "1 is the centre, 2 leaves it, and 3 or an atom like it attacks. Protons on N, O, S and halogens are free to move, so the names are of the starting forms.", "total_charge": 0, "method": {"search": "A learned potential (OrbMol-v2), with a correction for the solvent that we fitted to DFT, searched at random for the complexes, intermediates and saddles, with protons passing directly or by way of the other molecules. It kept only paths on which the named etchant breaks the named bond, though a water may bind the centre too, and which leave the cluster's other bonds whole. So an attack by another of the molecules, on another bond or on a capping group may be faster. Most of that search ran on a quicker network that we taught to copy the potential, which then refined the lowest. All structures are closed shells, so no path by way of radicals, or of the solid's own electrons and holes, was searched.", "structures_and_vibrations": "B3LYP-D4 in PySCF, in a C-PCM continuum of water with SMD's radii (but at least 2 Å for metals), then converged the lowest candidates, followed each saddle downhill to both its ends by relaxations in short steps, and gave the vibrations, by differences of its forces. Its basis is def2-SVP on H to F, and def2-TZVP on heavier atoms without the main groups' f functions, with diffuse functions on N, chalcogens and halogens. Every structure, vibration and energy here is from DFT or beyond. ", "energies": "Final energies are single points by PySCF, in the def2-TZVPD basis with density fitting, in SMD's continuum of water at 25 °C, with SMD18's radii for Br and I and at least 2 Å for each metal. Elements past Kr have def2's scalar-relativistic core potentials, and there is no other relativity, no spin–orbit coupling and no counterpoise correction. The second continuum is C-PCM, with 1.2 times the van der Waals radii (1.32 Å for H, and at least 2.4 Å for metals) and no surface tensions. The values in a vacuum are on the same structures. There most ions with two or more negative charges don't bind their last electrons, which only the basis holds in. CCSD(T) is a composite estimate of its basis limit in a vacuum, with ωB97M-V's solvation energy added: Hartree–Fock in quadruple zeta, MP2's correlation extrapolated from triple and quadruple zeta (both by PySCF), and Psi4's DLPNO-CCSD(T) less its local MP2 in triple zeta, with its normal cut-offs, but for a tight one on pairs and looser ones on triples. The bases are jun-cc-pV(n+d)Z for H, B to F and Al to Cl, cc-pwCVnZ for the d block, and aug-cc-pwCVnZ less its highest diffuse shell for the heavier p block, with core potentials from Cu on. The d block's outer cores and the heavier p block's d shells are correlated, and other cores are frozen. On 14 small reactions of ours, the local approximation was 0.014 eV (0.6% of their mean size) from canonical CCSD(T) on average, and at most 0.04 eV (3%), and bound every complex a little too weakly.", "charges_and_bond_orders": "Charges, Wiberg's bond orders (both in intrinsic atomic orbitals) and frontier levels are ωB97M-V's in SMD. Atoms are numbered by their lines in that point's own structure, and angles are in degrees.", "free_energies": "A free energy adds to each method's energy the zero-point and thermal terms of a rigid rotor and harmonic oscillator, with Grimme's free-rotor entropy for soft modes, at 1 mol/L. Each state is the lowest arrangement that was found for it, with no symmetry number or entropy of conformers, so values are for one bond. Changes of conformer and of hydrogen bonds, the moves of protons away from an intermediate's centre or within the reactants' and products' complexes, and a metal's uptake of water are all taken to be fast.", "barriers_and_rates": "The barrier is the largest rise in free energy along the path, from the separate reactants, their complex, or any intermediate that is reached before that rise's top. B3LYP-D4, with estimated thermal terms, judges which minima off the path are so reached. But where such a minimum seemed deep enough to raise the barrier, and its way in lay within about 30 kJ/mol of that top, ωB97M-V at 25 °C settles it for all methods. Every method's barrier is along the path that is lowest by ωB97M-V, which needn't be its own lowest. Rates are Eyring's, with no tunnelling or recrossing. The continuum is that of pure water at 25 °C at every temperature, which is a rough stand-in for a hot or concentrated bath, and its own entropy is counted in the energy. Bringing molecules together costs a gas's entropy here, so a barrier from the separate reactants probably grows too fast with temperature, by roughly 15 kJ/mol in 100 K, and these rates give no reliable activation energy."}, "known_errors": "These calculations missed their check against measurements, in every method. On 31 measured rates of molecules in water, ωB97M-V's barriers are 13 kJ/mol (17%) off on average, which is over a hundredfold in rate. It orders 49 of 53 clearly different pairs of molecules' rates rightly, but its differences are about as far off as the measured ones are large. Against 19 etch rates of Si, Ge and their compounds, each taken as one site's barrier, it's 27 kJ/mol (30%) off, and orders only 16 of 21 clear pairs rightly, so it doesn't predict selectivities. Its 22 activation energies are 30 kJ/mol (51%) too low on average. No molecule tested an oxidation, fluoride's attack on Si, or any bond of Si or Ge but Si–O, and nothing tested HfO₂, ZrO₂, a low-k film or any III–V compound but AlN. Water's own path also runs in such a bath, so a barrier above water's doesn't mean that this etchant slows the step. In our own tests, three new searches in place of the one, with an earlier and less thorough way of following them up, moved 102 barriers by 4 kJ/mol (6%) on average, 13 of them by over 10, and by at most 26. Converging and vibrating the structures again in a triple-zeta basis on every atom moved 21 smaller cases' barriers by 1.2 kJ/mol (1.4%) on average, and by at most 4. The forces leave out the grid's response. Adding it, on a finer grid, moved 34 structures' free energies by 0.3 kJ/mol on average (0.4% of a typical barrier), and by at most 3.", "separate_reactants": {"about": "The zero of every level is the cluster alone at 1 mol/L, and the etchant together with its waters at 1 mol/L, each in the continuum.", "cluster": {"centre": "Si2", "centre's_charge": 2.02, "centre's_neighbours": [{"atoms": "Si2–F1", "group": "F, which leaves", "length_ang": 1.605, "bond_order": 0.63, "charge": -0.58, "hydrogen_bonds_accepted": 0}, {"atoms": "Si2–O3", "group": "O(Si)", "length_ang": 1.606, "bond_order": 0.75, "charge": -1.02, "hydrogen_bonds_accepted": 0, "angle_from_the_leaving_atom": 107}, {"atoms": "Si2–O5", "group": "O(Si)", "length_ang": 1.606, "bond_order": 0.75, "charge": -1.02, "hydrogen_bonds_accepted": 0, "angle_from_the_leaving_atom": 107}, {"atoms": "Si2–O7", "group": "O(Si)", "length_ang": 1.605, "bond_order": 0.75, "charge": -1.02, "hydrogen_bonds_accepted": 0, "angle_from_the_leaving_atom": 107}], "highest_filled_eV": -11.24, "lowest_empty_eV": 0.705}, "etchant_with_its_waters": {"molecules": "H₃PO₄ + 4 H₂O", "highest_filled_eV": -11.133}}, "mechanism": "associative: the centre takes a new group, and the bond breaks afterwards", "lowest_path_found": [{"point": "the reactants' complex", "molecules": "Si₄H₉O₃F + H₃PO₄ + 4 H₂O", "free_energy_at_25_C_kJ_per_mol": {"ωB97M-V": 35.6, "PBE0-D3(BJ)": 32.6, "r²SCAN-D4": 30.8, "LC-ωPBE-D3(BJ)": 31.7, "ωB97M-V in C-PCM": 38.6}, "energy_without_thermal_terms_by_ωB97M-V_kJ_per_mol": -34.7, "centre": "Si3", "centre's_charge": 2.0, "centre's_neighbours": [{"atoms": "Si3–F8", "group": "F, which leaves", "length_ang": 1.608, "bond_order": 0.63, "charge": -0.57, "hydrogen_bonds_accepted": 0}, {"atoms": "Si3–O2", "group": "O(Si)", "length_ang": 1.597, "bond_order": 0.77, "charge": -1.01, "hydrogen_bonds_accepted": 0, "angle_from_the_leaving_atom": 109}, {"atoms": "Si3–O4", "group": "O(Si)", "length_ang": 1.629, "bond_order": 0.71, "charge": -1.0, "hydrogen_bonds_accepted": 1, "angle_from_the_leaving_atom": 106}, {"atoms": "Si3–O6", "group": "O(Si)", "length_ang": 1.592, "bond_order": 0.77, "charge": -1.01, "hydrogen_bonds_accepted": 0, "angle_from_the_leaving_atom": 108}]}, {"point": "saddle 1", "what": "Between the two ends of its descents, Si3–O9 forms.", "unstable_mode_per_cm": "86i", "that_mode_mostly_changes": ["Si3–O9"], "free_energy_at_25_C_kJ_per_mol": {"ωB97M-V": 56.4, "PBE0-D3(BJ)": 57.4, "r²SCAN-D4": 53.8, "LC-ωPBE-D3(BJ)": 57.3, "ωB97M-V in C-PCM": 59.9}, "energy_without_thermal_terms_by_ωB97M-V_kJ_per_mol": -13.2, "centre": "Si3", "centre's_charge": 1.94, "centre's_neighbours": [{"atoms": "Si3–F8", "group": "F, which leaves", "length_ang": 1.661, "bond_order": 0.55, "charge": -0.6, "hydrogen_bonds_accepted": 0}, {"atoms": "Si3–O2", "group": "O(Si)", "length_ang": 1.645, "bond_order": 0.69, "charge": -0.99, "hydrogen_bonds_accepted": 1, "angle_from_the_leaving_atom": 98}, {"atoms": "Si3–O4", "group": "O(Si)", "length_ang": 1.623, "bond_order": 0.74, "charge": -1.01, "hydrogen_bonds_accepted": 0, "angle_from_the_leaving_atom": 98}, {"atoms": "Si3–O6", "group": "O(Si)", "length_ang": 1.621, "bond_order": 0.74, "charge": -1.01, "hydrogen_bonds_accepted": 0, "angle_from_the_leaving_atom": 99}, {"atoms": "Si3–O9", "group": "OH₂", "length_ang": 2.221, "bond_order": 0.23, "charge": -0.69, "hydrogen_bonds_accepted": 1, "angle_from_the_leaving_atom": 178}]}, {"point": "intermediate 1", "what": "an adduct", "molecules": "Si₄H₁₁O₄F + H₃PO₄ + 3 H₂O", "free_energy_at_25_C_kJ_per_mol": {"ωB97M-V": 51.2, "PBE0-D3(BJ)": 52.1, "r²SCAN-D4": 46.9, "LC-ωPBE-D3(BJ)": 48.8, "ωB97M-V in C-PCM": 56.4}, "energy_without_thermal_terms_by_ωB97M-V_kJ_per_mol": -23.3, "centre": "Si3", "centre's_charge": 1.91, "centre's_neighbours": [{"atoms": "Si3–F8", "group": "F, which leaves", "length_ang": 1.703, "bond_order": 0.5, "charge": -0.61, "hydrogen_bonds_accepted": 0}, {"atoms": "Si3–O2", "group": "O(Si)", "length_ang": 1.653, "bond_order": 0.69, "charge": -1.0, "hydrogen_bonds_accepted": 1, "angle_from_the_leaving_atom": 93}, {"atoms": "Si3–O4", "group": "O(Si)", "length_ang": 1.64, "bond_order": 0.73, "charge": -1.01, "hydrogen_bonds_accepted": 0, "angle_from_the_leaving_atom": 93}, {"atoms": "Si3–O6", "group": "O(Si)", "length_ang": 1.666, "bond_order": 0.66, "charge": -1.0, "hydrogen_bonds_accepted": 1, "angle_from_the_leaving_atom": 93}, {"atoms": "Si3–O9", "group": "OH₂", "length_ang": 1.919, "bond_order": 0.38, "charge": -0.69, "hydrogen_bonds_accepted": 0, "angle_from_the_leaving_atom": 178}]}, {"point": "saddle 2", "what": "Between the two ends of its descents, H31 moves from O17 to O13.", "unstable_mode_per_cm": "597i", "that_mode_mostly_changes": ["O17–H31", "O13–H31"], "free_energy_at_25_C_kJ_per_mol": {"ωB97M-V": 57.1, "PBE0-D3(BJ)": 52.7, "r²SCAN-D4": 44.0, "LC-ωPBE-D3(BJ)": 50.0, "ωB97M-V in C-PCM": 56.7}, "energy_without_thermal_terms_by_ωB97M-V_kJ_per_mol": -5.3, "centre": "Si3", "centre's_charge": 1.91, "centre's_neighbours": [{"atoms": "Si3–F8", "group": "F, which leaves", "length_ang": 1.713, "bond_order": 0.5, "charge": -0.63, "hydrogen_bonds_accepted": 0}, {"atoms": "Si3–O2", "group": "O(Si)", "length_ang": 1.659, "bond_order": 0.69, "charge": -1.0, "hydrogen_bonds_accepted": 0, "angle_from_the_leaving_atom": 91}, {"atoms": "Si3–O4", "group": "O(Si)", "length_ang": 1.771, "bond_order": 0.51, "charge": -0.99, "hydrogen_bonds_accepted": 1, "angle_from_the_leaving_atom": 176}, {"atoms": "Si3–O6", "group": "O(Si)", "length_ang": 1.667, "bond_order": 0.66, "charge": -1.0, "hydrogen_bonds_accepted": 1, "angle_from_the_leaving_atom": 91}, {"atoms": "Si3–O17", "group": "OH", "length_ang": 1.713, "bond_order": 0.61, "charge": -0.78, "hydrogen_bonds_accepted": 1, "angle_from_the_leaving_atom": 88}], "other_changing_bonds": [{"atoms": "O13–H31", "length_ang": 1.176, "bond_order": 0.45}, {"atoms": "O17–H31", "length_ang": 1.235, "bond_order": 0.38}]}, {"point": "intermediate 2", "what": "an adduct", "molecules": "Si₄H₁₀O₄F⁻ + H₄PO₄⁺ + 3 H₂O", "free_energy_at_25_C_kJ_per_mol": {"ωB97M-V": 56.8, "PBE0-D3(BJ)": 53.1, "r²SCAN-D4": 44.9, "LC-ωPBE-D3(BJ)": 50.4, "ωB97M-V in C-PCM": 55.0}, "energy_without_thermal_terms_by_ωB97M-V_kJ_per_mol": -7.4, "centre": "Si3", "centre's_charge": 1.9, "centre's_neighbours": [{"atoms": "Si3–F8", "group": "F, which leaves", "length_ang": 1.717, "bond_order": 0.5, "charge": -0.64, "hydrogen_bonds_accepted": 0}, {"atoms": "Si3–O2", "group": "O(Si)", "length_ang": 1.662, "bond_order": 0.68, "charge": -1.0, "hydrogen_bonds_accepted": 0, "angle_from_the_leaving_atom": 91}, {"atoms": "Si3–O4", "group": "O(Si)", "length_ang": 1.793, "bond_order": 0.49, "charge": -0.97, "hydrogen_bonds_accepted": 1, "angle_from_the_leaving_atom": 177}, {"atoms": "Si3–O6", "group": "O(Si)", "length_ang": 1.672, "bond_order": 0.65, "charge": -1.0, "hydrogen_bonds_accepted": 1, "angle_from_the_leaving_atom": 91}, {"atoms": "Si3–O17", "group": "OH", "length_ang": 1.688, "bond_order": 0.67, "charge": -0.84, "hydrogen_bonds_accepted": 1, "angle_from_the_leaving_atom": 90}], "imaginary_modes_counted_as_real_per_cm": ["76i"]}, {"point": "saddle 3", "what": "Between the two ends of its descents, Si3–F8 breaks and H27 moves from O9 to F8.", "unstable_mode_per_cm": "155i", "that_mode_mostly_changes": ["Si3–F8", "F8–H27"], "free_energy_at_25_C_kJ_per_mol": {"ωB97M-V": 71.5, "PBE0-D3(BJ)": 71.7, "r²SCAN-D4": 62.8, "LC-ωPBE-D3(BJ)": 67.7, "ωB97M-V in C-PCM": 81.8}, "energy_without_thermal_terms_by_ωB97M-V_kJ_per_mol": 3.2, "centre": "Si3", "centre's_charge": 1.9, "centre's_neighbours": [{"atoms": "Si3–F8", "group": "F, which leaves", "length_ang": 2.121, "bond_order": 0.24, "charge": -0.61, "hydrogen_bonds_accepted": 1}, {"atoms": "Si3–O2", "group": "O(Si)", "length_ang": 1.629, "bond_order": 0.73, "charge": -1.0, "hydrogen_bonds_accepted": 0, "angle_from_the_leaving_atom": 84}, {"atoms": "Si3–O4", "group": "O(Si)", "length_ang": 1.633, "bond_order": 0.72, "charge": -1.0, "hydrogen_bonds_accepted": 0, "angle_from_the_leaving_atom": 84}, {"atoms": "Si3–O6", "group": "O(Si)", "length_ang": 1.688, "bond_order": 0.61, "charge": -1.01, "hydrogen_bonds_accepted": 1, "angle_from_the_leaving_atom": 176}, {"atoms": "Si3–O17", "group": "OH", "length_ang": 1.67, "bond_order": 0.69, "charge": -0.85, "hydrogen_bonds_accepted": 1, "angle_from_the_leaving_atom": 81}], "other_changing_bonds": [{"atoms": "F8–H27", "length_ang": 1.36, "bond_order": 0.24}, {"atoms": "O9–H27", "length_ang": 1.06, "bond_order": 0.59}]}, {"point": "the products' complex", "molecules": "Si₄H₁₀O₄ + H₃PO₄ + HF + 3 H₂O", "free_energy_at_25_C_kJ_per_mol": {"ωB97M-V": 41.3, "PBE0-D3(BJ)": 30.9, "r²SCAN-D4": 32.7, "LC-ωPBE-D3(BJ)": 34.0, "ωB97M-V in C-PCM": 45.5}, "energy_without_thermal_terms_by_ωB97M-V_kJ_per_mol": -23.0, "centre": "Si3", "centre's_charge": 1.95, "centre's_neighbours": [{"atoms": "Si3–F8", "group": "FH, which leaves", "length_ang": 3.713, "bond_order": 0, "charge": -0.57, "hydrogen_bonds_accepted": 1}, {"atoms": "Si3–O2", "group": "O(Si)", "length_ang": 1.608, "bond_order": 0.75, "charge": -1.01, "hydrogen_bonds_accepted": 0}, {"atoms": "Si3–O4", "group": "O(Si)", "length_ang": 1.615, "bond_order": 0.74, "charge": -1.01, "hydrogen_bonds_accepted": 0}, {"atoms": "Si3–O6", "group": "O(Si)", "length_ang": 1.635, "bond_order": 0.7, "charge": -1.0, "hydrogen_bonds_accepted": 1}, {"atoms": "Si3–O17", "group": "OH", "length_ang": 1.633, "bond_order": 0.74, "charge": -0.88, "hydrogen_bonds_accepted": 1}]}], "barrier": {"at_25_C_kJ_per_mol": {"ωB97M-V": 71.5, "PBE0-D3(BJ)": 71.7, "r²SCAN-D4": 62.8, "LC-ωPBE-D3(BJ)": 67.7, "ωB97M-V in C-PCM": 81.8}, "range_over_the_methods_kJ_per_mol": 19.0, "that_range_as_percent_of_ωB97M-V's_barrier": 27, "by_ωB97M-V_it_runs": "from the separate reactants to saddle 3", "its_parts_by_ωB97M-V_kJ_per_mol": {"energy_in_a_vacuum": -14.1, "the_continuum": 17.3, "zero_point_energy": 4.9, "thermal_enthalpy": -4.1, "minus_T_times_entropy": 67.5}, "the_same_rise_by_the_structures'_B3LYP-D4_kJ_per_mol": 71.1}, "rates": [{"celsius": 25, "barrier_by_ωB97M-V_kJ_per_mol": 71.5, "log10_of_the_rate_per_second_with_1_mol_per_L_of_etchant": {"ωB97M-V": 0.3, "PBE0-D3(BJ)": 0.2, "r²SCAN-D4": 1.8, "LC-ωPBE-D3(BJ)": 0.9, "ωB97M-V in C-PCM": -1.5}, "log10_of_the_dilute_rate_constant_from_the_separate_reactants_by_ωB97M-V_L_per_mol_s": 0.3}, {"celsius": 80, "barrier_by_ωB97M-V_kJ_per_mol": 83.8, "log10_of_the_rate_per_second_with_1_mol_per_L_of_etchant": {"ωB97M-V": 0.5, "PBE0-D3(BJ)": 0.4, "r²SCAN-D4": 1.7, "LC-ωPBE-D3(BJ)": 1.0, "ωB97M-V in C-PCM": -1.1}}, {"celsius": 160, "barrier_by_ωB97M-V_kJ_per_mol": 101.8, "log10_of_the_rate_per_second_with_1_mol_per_L_of_etchant": {"ωB97M-V": 0.7, "PBE0-D3(BJ)": 0.6, "r²SCAN-D4": 1.7, "LC-ωPBE-D3(BJ)": 1.1, "ωB97M-V in C-PCM": -0.6}}], "net_reaction": {"about": "That bond's reaction with the neutral reagent, between separate molecules in the continuum with no explicit water, each at 1 mol/L but for water, which is pure. Against eight measured equilibria, ωB97M-V's net reactions are 28 kJ/mol (109%) too favourable for the four in which HF replaces a borate's OH, and 6 (47%) off on average for the rest. Against the NBS tables (Wagman et al., J. Phys. Chem. Ref. Data 11, Suppl. 2, 1982), ωB97M-V in SMD hydrates a lone HF 14 kJ/mol (43%) too weakly, and a water 4 kJ/mol (16%) too strongly, which by itself makes the side with HF too high.", "smiles": "F[Si](O[SiH3])(O[SiH3])O[SiH3] + O >> F + O[Si](O[SiH3])(O[SiH3])O[SiH3]", "free_energy_at_25_C_kJ_per_mol": {"ωB97M-V": 32.2, "PBE0-D3(BJ)": 30.5, "r²SCAN-D4": 34.5, "LC-ωPBE-D3(BJ)": 30.3, "CCSD(T)": 33.7, "ωB97M-V in C-PCM": 30.3}, "energy_without_thermal_terms_by_ωB97M-V_kJ_per_mol": 39.8}, "other_saddles_or_held_points": {"about": "These are the structures' own B3LYP-D4 energies, with no thermal terms, above the reactants' complex. None is on the paths above.", "list": [{"between": ["the products' complex", "intermediate 1"], "is_a_saddle": true, "energy_kJ_per_mol": 57.2, "changing_bonds_ang": ["Si–F 2.13", "F–H 1.35", "O–H 1.53", "O–H 1.41", "O–H 1.07", "O–H 1.06", "O–H 1.03"]}]}, "starts_in_the_search": 9466, "series": ["Si–F, with OH or OSiH₃ on the centre, in which what changes is the number of OSiH₃ groups on the centre", "Si(OSiH₃)₃–F with each etchant"], "structures_ang": {"the separate cluster": ["F -1.086 2.367 -0.563", "Si -0.433 0.937 -0.238", "O 0.934 1.213 0.558", "Si 2.558 0.988 0.772", "O -1.490 0.125 0.658", "Si -1.911 -0.629 2.069", "O -0.168 0.209 -1.644", "Si -0.313 -1.086 -2.662", "H 3.202 2.317 0.859", "H 2.765 0.236 2.030", "H 3.104 0.226 -0.376", "H -2.403 -1.984 1.737", "H -2.980 0.158 2.723", "H -0.724 -0.715 2.952", "H 1.004 -1.755 -2.765", "H -0.735 -0.583 -3.988", "H -1.322 -2.026 -2.122"], "the reactants' complex": ["Si -2.745 -1.705 1.622", "O -1.208 -1.095 1.586", "Si 0.381 -1.154 1.739", "O 1.045 -1.696 0.354", "Si 2.495 -2.323 -0.209", "O 0.981 0.246 2.206", "Si 1.920 1.562 2.524", "F 0.746 -2.240 2.867", "O 2.453 1.084 -0.853", "O -0.783 -1.262 -1.665", "P -0.909 0.294 -1.955", "O -2.417 0.560 -2.216", "O -0.290 1.090 -0.853", "O -0.287 0.543 -3.368", "O 2.268 0.294 -3.434", "O -1.780 2.150 1.175", "O -3.876 1.215 -0.239", "H -2.728 -3.007 2.330", "H -3.603 -0.743 2.346", "H -3.220 -1.887 0.236", "H 2.528 -3.767 0.112", "H 2.509 -2.117 -1.670", "H 3.617 -1.626 0.453", "H 3.342 1.225 2.291", "H 1.500 2.680 1.653", "H 1.716 1.928 3.944", "H 1.471 1.142 -0.772", "H 2.472 0.560 -2.497", "H -0.131 -1.482 -0.959", "H -3.017 0.809 -1.410", "H 2.767 1.998 -0.790", "H 0.731 0.414 -3.430", "H 2.531 -0.638 -3.497", "H -1.627 1.633 1.979", "H -1.169 1.763 0.502", "H -4.476 1.937 -0.484", "H -3.209 1.617 0.381"], "saddle 1": ["Si 0.089 2.972 -1.571", "O -0.105 1.709 -0.499", "Si -0.004 1.555 1.136", "O 1.253 2.227 1.913", "Si 1.569 3.537 2.873", "O -0.734 0.237 1.733", "Si -2.245 -0.274 2.166", "F -1.151 2.688 1.538", "O 1.584 0.101 0.593", "O 0.971 -1.054 -2.996", "P -0.085 -1.595 -1.978", "O -0.806 -2.715 -2.770", "O -1.190 -0.475 -1.775", "O 0.515 -2.002 -0.668", "O -0.745 -3.944 0.808", "O -2.235 -4.308 -1.410", "O 2.619 0.626 -1.934", "H 1.367 3.661 -1.283", "H -1.037 3.922 -1.421", "H 0.088 2.386 -2.925", "H 0.747 3.474 4.105", "H 3.006 3.481 3.220", "H 1.273 4.788 2.136", "H -3.204 0.007 1.072", "H -2.162 -1.732 2.405", "H -2.679 0.412 3.405", "H 2.146 -0.130 1.349", "H 1.215 -0.755 0.240", "H 1.650 -0.393 -2.606", "H -1.402 -3.376 -2.233", "H -0.860 0.316 -1.280", "H -1.224 -3.537 1.546", "H -0.261 -3.201 0.373", "H -1.770 -4.281 -0.531", "H -2.156 -5.223 -1.723", "H 2.416 0.532 -0.975", "H 3.547 0.364 -2.032"], "intermediate 1": ["Si 0.003 3.020 -1.697", "O 0.759 1.915 -0.699", "Si 0.389 1.455 0.845", "O 1.295 1.823 2.160", "Si 1.292 2.994 3.330", "O -0.834 0.328 0.937", "Si -2.172 0.227 1.926", "F -0.670 2.767 1.091", "O 1.640 0.021 0.596", "O 0.638 -0.965 -3.222", "P -0.087 -1.658 -2.029", "O -0.747 -2.893 -2.699", "O -1.276 -0.724 -1.557", "O 0.819 -1.955 -0.870", "O -0.478 -3.551 1.024", "O -2.020 -4.365 -1.056", "O 2.512 0.606 -2.442", "H 0.251 4.400 -1.225", "H -1.449 2.748 -1.760", "H 0.608 2.833 -3.034", "H 0.030 2.953 4.105", "H 2.434 2.702 4.225", "H 1.464 4.335 2.722", "H -1.846 0.792 3.253", "H -3.310 0.954 1.320", "H -2.500 -1.212 2.043", "H 1.992 -0.333 1.429", "H 1.355 -0.767 0.026", "H 1.407 -0.340 -2.946", "H -1.285 -3.513 -2.066", "H -1.152 -0.344 -0.650", "H -0.978 -2.988 1.634", "H 0.034 -2.928 0.461", "H -1.519 -4.168 -0.220", "H -1.892 -5.312 -1.223", "H 2.066 1.057 -1.692", "H 3.227 0.087 -2.040"], "saddle 2": ["Si -1.219 4.038 -1.377", "O -0.658 2.491 -1.280", "Si -0.729 1.247 -0.185", "O 0.337 0.292 -1.227", "Si 1.159 0.793 -2.572", "O -1.934 0.095 -0.232", "Si -2.726 -0.851 -1.325", "F -1.652 2.208 0.891", "O 4.099 -3.212 -0.866", "O 0.113 -2.776 1.891", "P 1.170 -2.266 0.878", "O 0.524 -2.127 -0.534", "O 1.792 -0.932 1.283", "O 2.218 -3.404 0.856", "O -1.769 -1.153 2.381", "O -0.525 1.037 3.608", "O 0.403 1.027 1.083", "H -0.760 4.576 -2.680", "H -2.700 4.073 -1.331", "H -0.669 4.876 -0.284", "H 0.252 1.130 -3.694", "H 2.049 1.942 -2.283", "H 1.997 -0.365 -2.978", "H -1.897 -1.103 -2.526", "H -3.052 -2.133 -0.657", "H -3.981 -0.176 -1.736", "H 2.977 -3.315 0.167", "H 4.729 -2.511 -0.633", "H -0.667 -2.115 2.106", "H 0.149 0.854 4.283", "H 1.142 0.041 1.161", "H -1.970 -0.737 1.518", "H -1.396 -0.421 2.924", "H 3.733 -2.943 -1.725", "H -1.065 1.757 3.973", "H 0.451 -1.150 -0.877", "H 0.072 1.213 2.001"], "intermediate 2": ["Si -1.258 4.027 -1.400", "O -0.653 2.501 -1.269", "Si -0.709 1.271 -0.154", "O 0.368 0.318 -1.225", "Si 1.118 0.838 -2.608", "O -1.898 0.098 -0.217", "Si -2.688 -0.830 -1.326", "F -1.677 2.228 0.893", "O 4.131 -3.303 -0.792", "O 0.091 -2.740 1.864", "P 1.173 -2.266 0.874", "O 0.584 -2.041 -0.536", "O 1.866 -0.961 1.348", "O 2.205 -3.412 0.864", "O -1.761 -1.137 2.362", "O -0.558 1.008 3.654", "O 0.420 1.069 1.085", "H -0.796 4.558 -2.704", "H -2.741 4.019 -1.377", "H -0.752 4.901 -0.314", "H 0.156 1.154 -3.689", "H 1.998 2.003 -2.358", "H 1.958 -0.304 -3.050", "H -1.859 -1.063 -2.531", "H -3.014 -2.122 -0.680", "H -3.944 -0.151 -1.729", "H 2.980 -3.349 0.184", "H 4.627 -2.472 -0.702", "H -0.698 -2.063 2.084", "H 0.101 0.798 4.336", "H 1.303 -0.083 1.228", "H -1.955 -0.705 1.503", "H -1.390 -0.413 2.922", "H 3.808 -3.302 -1.708", "H -1.125 1.690 4.049", "H 0.506 -1.028 -0.872", "H 0.085 1.264 1.991"], "saddle 3": ["Si -1.853 -0.975 -1.987", "O -0.354 -0.604 -1.421", "Si 0.846 -1.155 -0.468", "O 1.651 -2.501 -0.921", "Si 1.449 -4.140 -0.907", "O 1.988 0.013 -0.894", "Si 3.620 -0.034 -1.108", "F -0.627 -2.537 0.180", "O -2.333 -1.865 1.759", "O -1.998 3.060 2.256", "P -1.566 1.733 1.554", "O -1.580 1.951 0.008", "O -2.492 0.635 1.961", "O -0.071 1.516 1.994", "O 0.631 2.401 -1.192", "O -0.843 5.213 1.390", "O 0.850 -0.778 1.159", "H -1.851 -2.310 -2.630", "H -2.185 0.050 -3.005", "H -2.877 -0.940 -0.921", "H 2.671 -4.703 -1.531", "H 0.273 -4.548 -1.709", "H 1.337 -4.660 0.475", "H 4.285 -0.714 0.032", "H 3.971 -0.741 -2.364", "H 4.091 1.368 -1.189", "H -1.607 -2.170 1.048", "H -3.204 -2.176 1.457", "H -1.538 3.903 1.920", "H -0.684 2.156 -0.456", "H -2.370 -0.823 1.809", "H 1.145 3.092 -0.746", "H 1.173 1.579 -1.111", "H -0.747 5.174 0.424", "H 0.065 5.292 1.725", "H 0.390 -1.412 1.729", "H 0.343 0.652 1.677"], "the products' complex": ["Si -1.884 -1.152 -1.876", "O -0.302 -1.215 -1.421", "Si 0.954 -1.233 -0.416", "O 1.837 -2.566 -0.642", "Si 2.245 -3.883 -1.550", "O 1.883 0.082 -0.700", "Si 3.507 0.467 -0.734", "F -1.387 -2.658 2.089", "O -3.331 -1.305 2.246", "O -1.369 3.317 2.098", "P -1.469 1.776 1.853", "O -1.760 1.496 0.334", "O -2.541 1.174 2.689", "O -0.013 1.253 2.152", "O 0.188 2.278 -1.227", "O 0.418 4.389 0.563", "O 0.486 -1.117 1.145", "H -2.108 -2.218 -2.880", "H -2.162 0.169 -2.481", "H -2.760 -1.378 -0.705", "H 3.541 -3.621 -2.216", "H 1.194 -4.132 -2.565", "H 2.366 -5.048 -0.645", "H 4.112 0.160 0.582", "H 4.174 -0.318 -1.797", "H 3.587 1.913 -1.024", "H -2.264 -2.055 2.152", "H -3.783 -1.302 1.385", "H -0.673 3.798 1.523", "H -1.047 1.805 -0.312", "H -3.051 -0.355 2.409", "H -0.006 2.375 -2.172", "H 0.846 1.554 -1.155", "H 0.144 5.229 0.163", "H 0.429 3.736 -0.176", "H -0.194 -1.745 1.508", "H 0.193 0.332 1.806"]}, "run_times": ["search by a learned potential (OrbMol-v2) plus a model of solvation (37 atoms): 979 s on 32 vCPUs (AMD EPYC).", "convergence of saddles, with the descents to their ends, by B3LYP-D4 in C-PCM water, in PySCF, 4 runs (37 atoms): 1,187 to 1,650 s each on 16 vCPUs (AMD EPYC).", "relaxation of the lowest candidates by B3LYP-D4 in C-PCM water, in PySCF, 7 runs (37 atoms): 384 to 1,206 s each on 16 vCPUs (AMD EPYC, Intel Xeon).", "vibrations by B3LYP-D4 in C-PCM water, in PySCF, 16 runs (37 atoms): 791 to 1,208 s each on 32 vCPUs (AMD EPYC, Intel Xeon).", "def2-TZVPD single points in PySCF, in four functionals in SMD water, and in ωB97M-V also in C-PCM and a vacuum, 9 runs (37 atoms): 666 to 1,211 s each on 16 vCPUs (AMD EPYC).", "search by a learned potential (OrbMol-v2) plus a model of solvation, 4 runs (17 to 20 atoms): 192 to 636 s each on 16 vCPUs (AMD EPYC, Intel Xeon).", "relaxation of the lowest candidates by B3LYP-D4 in C-PCM water, in PySCF, 4 runs (17 to 20 atoms): 146 to 395 s each on 8 vCPUs (AMD EPYC).", "vibrations by B3LYP-D4 in C-PCM water, in PySCF, 4 runs (17 to 20 atoms): 227 to 352 s each on 16 vCPUs (AMD EPYC, Intel Xeon).", "def2-TZVPD single points in PySCF, in four functionals in SMD water, and in ωB97M-V also in C-PCM and a vacuum, 6 runs (2 to 20 atoms): 11 to 464 s each on 4 vCPUs (AMD EPYC, Intel Xeon).", "search by a learned potential (OrbMol-v2) plus a model of solvation, 2 runs (2 to 3 atoms): 10 to 11 s each on 4 vCPUs (AMD EPYC).", "relaxation of the lowest candidates by B3LYP-D4 in C-PCM water, in PySCF, 2 runs (2 to 3 atoms): 12 to 17 s each on 4 vCPUs (AMD EPYC).", "vibrations by B3LYP-D4 in C-PCM water, in PySCF, 2 runs (2 to 3 atoms): 7 s each on 4 vCPUs (AMD EPYC)."]}